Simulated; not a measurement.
{"step": "cyclo[C(CH3)CH2CH2CHCH]* → MeCpH* + H*", "abbreviations": {"MeCpH": "1-methylcyclopentadiene, C6H8"}, "face": "ScSi(010)", "about": "Part of a network of reactions for the thermal atomic layer deposition of ScSi on itself. The slab was cut from the crystal at rev-vdW-DF2's lattice (a = 3.975, b = 9.870, c = 3.658 Å), and is 7.6 Å thick, with its lowest 50% of atoms held and Sc and Si outermost. In rev-vdW-DF2 it had the lowest surface energy of 26 endings of 9 low-index faces that aren't polar, each in its smallest cell, at chemical potentials midway between those of the film's equilibria with its two neighbouring solids. In rev-vdW-DF2's tests of this slab with Cl, CO and an adatom, a finer k-mesh than the energies' moved an energy of adsorption by up to 0.01 eV (0.6%), a wider cell (where the site was the same) by 0.007 eV (0.3%), and more held layers by 0.02 eV (1.1%), where the percentages are of those energies' mean size. Its low work function can bring the program's warning of density in the vacuum, but 7.5 Å more vacuum moved the energies of HN(CH₃)₂, CH₃ and Br by at most 0.001 eV (0.1% of their binding).", "method": "Plane-wave PAW DFT in our DFT code. rev-vdW-DF2 made the structures and vibrations, from starts that learned potentials proposed, and r²SCAN+rVV10, optB88-vdW and RPBE are single points on those structures. optB88-vdW is close kin to rev-vdW-DF2, so their agreement shows little, and RPBE has no dispersion, so it binds large fragments too weakly. A star marks what is adsorbed. Each fragment is alone in its cell on a clean face, where a film that grows is crowded and rough. Energies are electronic, with no zero-point energy unless they say so. The slab is Sc32Si32, with its lowest 32 atoms held, in a cell of 1.16 nm² by 25 Å, with a dipole correction. Its k-mesh is 2×2 shifted for structures and 3×3 for energies, which are extrapolated from a Gaussian smearing of 0.2 eV. Each energy had a search for lower electronic states. rev-vdW-DF2's also tested for a magnet, and the other methods have spin only where it found one. Wavenumbers are with the slab held still, so by the reduced mass the stretch of a bond to one of its atoms is too low, by up to about half where that atom is much the lighter. Reactants and products are each at their lowest found, and apart, from runs that aren't among those timed here. Atoms count as bonded within 1.22 times the sum of their covalent radii plus 0.1 Å, and hollows of different stacking aren't told apart.", "search": "The learned potential PET-MAD began 18 scans and 40 guesses with the bonds half made, and refined the lowest, which it also tried at 24 other places. Another learned potential climbed from 32 copies of the lowest tops. DFT tried 3 of the lowest paths, and a lower one may exist. Moves between sites and conformers are taken to be faster than the step. One calculator jumped between all these structures, which is the likely cause of any warning on its trajectory's energy.", "known_errors": ["Against 15 barriers of small molecules on Ru, Rh, Ir and NiAl, derived from measurements (three are those of functionals that match molecular beams, one of them RPBE), the mean absolute error was 0.41 eV (46% of the mean size) in rev-vdW-DF2, 0.50 (55%) in r²SCAN+rVV10, 0.35 (39%) in optB88-vdW and 0.16 (18%) in RPBE. On average rev-vdW-DF2 put the 7 from the gas 0.56 eV (77%) too low, the 5 splittings on the surface 0.29 eV (31%) too low and the 3 recombinations 0.28 eV (22%) too high. In rev-vdW-DF2, 29 differences between them of over 0.2 eV (0.87 on average) were 58% off, and 86% had the right sign. So rev-vdW-DF2 missed our pass mark (0.2 eV and 25%, with differences under 50% off and 85% right in sign). RPBE met it. Trends between faces are barely tested. No measured case had a halogen, a precursor or a large ligand, or was on Mo or a silicide.", "A random 162 steps were searched again on PET-MAD alone, about three times as hard and from another seed. In rev-vdW-DF2 its top was over 0.1 eV lower (about 14% of a typical barrier) in 24, and that much higher in 11. Only 10 of the lower ones were converged saddles that lead to the products, and those were at most 0.5 eV lower.", "As a test of the program alone, VASP made r²SCAN+rVV10 single points on the same structures for 1099 steps of smaller fragments without spin. Its barriers differed from our DFT code's by a mean 0.004 eV (0.6% of their mean size), and by at most 0.03."], "outcome": "The top is a saddle that was converged on DFT's forces, with a negative curvature along its mode. DFT relaxations from its two sides gave the structures before and after it. Those could stop at 0.05 eV/Å, so either may be a shelf and no true minimum.", "top_above_the_reactants_eV": {"rev-vdW-DF2": 0.77, "r²SCAN+rVV10": 0.87, "optB88-vdW": 0.82, "RPBE": 1.06, "range": "0.29 eV, 33% of their mean size (0.10 eV without RPBE)"}, "reaction_energy_eV": {"rev-vdW-DF2": 0.05, "r²SCAN+rVV10": 0.08, "optB88-vdW": 0.04, "RPBE": 0.31, "range": "0.27 eV, 225% of their mean size (0.04 eV without RPBE)", "signs": "agree"}, "rates": {"about": "By transition-state theory, at kT/h over the highest in free energy of the top and the two sides, with no tunnelling, diffusion or count of equivalent paths. Where two fragments meet, a constant is per site, and is to be multiplied by both coverages. The adsorbate's atoms vibrate harmonically on a rigid slab, with imaginary modes and those under 50 cm⁻¹ raised to that, which understates the entropy of what is loosely bound.", "°C": [200, 300, 400], "forward": {"rev-vdW-DF2_zero_point_change_to_the_top_eV": -0.19, "rev-vdW-DF2_prefactor_over_the_top_at_300_°C_per_s": "1.4e+12", "log10_rate_constant_per_s": {"rev-vdW-DF2": [5.9, 7.1, 7.9], "r²SCAN+rVV10": [4.8, 6.2, 7.1], "optB88-vdW": [5.4, 6.6, 7.5], "RPBE": [2.8, 4.5, 5.7], "range": [3.1, 2.6, 2.2], "range_without_RPBE": [1.1, 0.9, 0.8]}}, "backward": {"rev-vdW-DF2_zero_point_change_to_the_top_eV": -0.01, "rev-vdW-DF2_prefactor_over_the_top_at_300_°C_per_s": "8.3e+12", "log10_rate_constant_per_s": {"rev-vdW-DF2": [5.3, 6.7, 7.6], "r²SCAN+rVV10": [4.5, 6.0, 7.1], "optB88-vdW": [4.6, 6.1, 7.2], "RPBE": [4.9, 6.4, 7.4], "range": [0.8, 0.7, 0.5], "range_without_RPBE": [0.8, 0.7, 0.5]}}}, "in_rev-vdW-DF2": {"apart": {"cyclo[C(CH3)CH2CH2CHCH]*": "C to 1 Sc; C to 2 Sc", "MeCpH*": "C to 1 Sc (×4); C to 2 Sc", "H*": "H to 2 Sc"}, "along_the_path": {"before": {"eV_against_the_top_on_the_structures_mesh": -0.71, "parting_C10–H12_Å": 1.13, "bonded": "C to 1 Sc (×4); C to 2 Sc"}, "top": {"eV_against_the_top_on_the_structures_mesh": 0.0, "parting_C10–H12_Å": 1.83, "bonded": "C to 1 Sc (×4); C to 2 Sc; H to 2 Sc"}, "after": {"eV_against_the_top_on_the_structures_mesh": -0.07, "parting_C10–H12_Å": 2.4, "bonded": "C to 1 Sc (×4); C to 2 Sc; H to 2 Sc and 1 Si"}}, "at_the_top": {"bonds_to_the_slab_Å": {"C1–Sc(s)": [2.5], "C5–Sc(s)": [2.6, 2.64], "C6–Sc(s)": [2.47], "C8–Sc(s)": [2.43], "C10–Sc(s)": [2.55], "H12–Sc(s)": [1.98, 2.19]}, "own_bonds_Å": {"C1–C5": 1.51, "C5–C6": 1.46, "C6–C8": 1.41, "C8–C10": 1.43, "C5–C13": 1.53, "C10–C13": 1.51}, "bader_charge_e": -1.25, "bader_charges_e": {"C1": -0.08, "C5": -0.28, "C6": -0.17, "C8": -0.17, "C10": -0.14, "C13": 0.04}, "work_function_eV": {"clean": 2.93, "with_it": 3.08}, "d_band_centre_of_the_bonded_atoms_when_clean_eV": 1.38, "largest_move_of_a_slab_atom_Å": 0.42, "wavenumbers_cm-1": "597i 76 79 100 184 212 273 286 296 315 412 486 568 593 680 762 775 803 883 913 942 958 996 1029 1035 1118 1141 1172 1231 1235 1292 1329 1361 1380 1414 1427 1476 2745 2749 2829 2894 2896 3079 3100 3117", "structure_Å": "C1 0.00 0.00 2.63; H2 -0.48 0.90 2.17; H3 1.09 0.00 2.36; H4 0.01 0.19 3.72; C5 -0.69 -1.29 2.26; C6 -2.12 -1.45 2.47; H7 -2.84 -0.63 2.51; C8 -2.41 -2.81 2.71; H9 -3.41 -3.22 2.84; C10 -1.19 -3.56 2.67; H11 -1.14 -4.58 3.04; H12 -0.66 -4.16 1.02; C13 -0.07 -2.56 2.87; H14 0.14 -2.41 3.96; H15 0.88 -2.86 2.39; Sc(s) 0.38 -0.10 0.16; Sc(s) -1.78 -2.67 0.36; Sc(s) 0.88 -5.36 0.03"}}, "run_times": ["a search for a fragment's poses with the learned potential PET-MAD (79 atoms): 540 s on 16 vCPUs (AMD EPYC).", "a search for a step's saddles with the learned potential PET-MAD (79 atoms): 517 s on 16 vCPUs (Intel Xeon).", "rev-vdW-DF2 search for a saddle and its ends in our DFT code, with the learned potential PET-MAD choosing the steps, 2 runs (79 atoms): 466 to 502 s each on 16 vCPUs (AMD EPYC, Intel Xeon).", "rev-vdW-DF2 relaxation of a slab in our DFT code (64 atoms): 66 s on 16 vCPUs (Intel Xeon).", "rev-vdW-DF2 single point on a slab in our DFT code, with a search for lower electronic states, 3 runs (64 to 79 atoms): 26 to 344 s each on 16 vCPUs (AMD EPYC, Intel Xeon).", "r²SCAN+rVV10 single point on a slab in our DFT code, with a search for lower electronic states, 2 runs (64 to 79 atoms): 99 to 206 s each on 16 vCPUs (AMD EPYC, Intel Xeon).", "optB88-vdW single point on a slab in our DFT code, with a search for lower electronic states, 2 runs (64 to 79 atoms): 34 to 86 s each on 16 vCPUs (AMD EPYC, Intel Xeon).", "RPBE single point on a slab in our DFT code, with a search for lower electronic states, 2 runs (64 to 79 atoms): 48 to 114 s each on 16 vCPUs (Intel Xeon).", "searches for saddles and their ends with a learned potential, and not DFT (79 atoms): 24 s on one shared H100.", "rev-vdW-DF2 force constants of an adsorbate by finite differences in our DFT code, 3 runs (79 atoms): 358 to 769 s each on 16 vCPUs (AMD EPYC, Intel Xeon)."]}